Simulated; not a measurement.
{"formula": "Pr4O4Se3", "space_group": "Amm2", "property": "large polarons", "method": {"name": "r²SCAN, by Fröhlich's model and Feynman's solution of it, from the band masses, the Born charges and the vibrations at Γ", "program": "our DFT code", "known_error": "In our tests on six simple semiconductors and halides, the electrons' coupling lay within 20% of the value that follows from measurements in five (listed by Devreese, arXiv:cond-mat/0004497) and was half of it in CuCl (whose measured phonon we took from memory), and holes, edges of d or f bands and compounds of Pb, Bi or Po weren't tested; none of those tests used our PAW files with 4f in the core."}, "notes": ["Spin–orbit coupling is left out. Where an edge is made of the levels of Se, other than s levels, it can change that carrier's mass severalfold, and the other values change with the mass.", "With 4f held in the core, the band edges are those of the other electrons, and the real crystal may have a 4f level between them.", "Masses are in electron masses, at the polar phonons' energy from each band edge, and α is the Fröhlich coupling. The model leaves out short-range forces, which can trap a carrier whatever its α.", "Here k is in the reciprocal vectors of the cell that is given.", "The remaining notes are on the crystal's structure and ground state.", "Pr is calculated as trivalent, with its 4f electrons held in the core, so their moment and levels are left out. Its PAW file is pslibrary's, regenerated with an added f projector that was set by agreement with VASP.", "Pr's filled 4f level can really lie above the anions' bands, and narrow the gap greatly.", "The gap in r²SCAN is typically 20 to 30% too narrow, by our tests."], "values": {"electron_frohlich_coupling": 1.42, "electron_polaron_binding_meV": 52, "electron_polaron_mass_m_e": 0.39, "hole_frohlich_coupling": 2.04, "hole_polaron_binding_meV": 70, "hole_polaron_mass_m_e": 1.4, "mean_longitudinal_polar_phonon_meV": 34}, "structure": {"cell": {"a": 8.551, "b": 4.058, "c": 13.087}, "sites": [["Pr", "2a", 0, 0, 0], ["Pr", "2b", 0.5, 0, 0.0171], ["Pr", "4c", 0.2366, 0, 0.6838], ["O", "2a", 0, 0, 0.5878], ["O", "2b", 0.5, 0, 0.6154], ["O", "4c", 0.2438, 0, 0.0878], ["Se", "2a", 0, 0, 0.3116], ["Se", "4c", 0.3549, 0, 0.3556]], "relaxed_in": "r²SCAN", "starting_structure": "a measured one from the Crystallography Open Database"}, "ground_state": {"method": "r²SCAN", "program": "our DFT code", "energy_above_hull_meV_per_atom": 0, "magnetic_order_without_4f_moments": "none"}, "notes_on_the_results": {"notes": ["ε∞ is 7.17 and ε₀ is 20.6, and 1/ε∞ − 1/ε₀, as a mean over directions, is 0.0953. The longitudinal polar modes that screen most lie between 14 and 63 meV. One mean stands for them only roughly.", "Electrons, at the zone-boundary point k = (0.5, 0, 0): the conductivity mass is 0.25, and α uses ⟨√m⟩² = 0.44. Summed over the polar modes, α is 1.42, and with a mean phonon of 36 meV the length √(ħ/2mω) is 15.6 Å. The polaron is bound by 51.8 meV, and its mass is 0.39. With the band's anisotropy, the coupling is taken to add to the polaron's mass as α = 2.20 would in a round band. By direction and band, the masses run from about 0.093 to 2.1 or more, so one mass stands for them only roughly.", "Holes, at the zone-boundary point k = (0.5, 0, 0): the conductivity mass is 0.86, and α uses ⟨√m⟩² = 1.0. Summed over the polar modes, α is 2.04, and with a mean phonon of 33 meV the length √(ħ/2mω) is 10.7 Å. The polaron is bound by 69.5 meV, and its mass is 1.4. With the band's anisotropy, the coupling is taken to add to the polaron's mass as α = 2.47 would in a round band. By direction and band, the masses run from about 0.44 to 2.7 or more, so one mass stands for them only roughly. Another valley at a point near k = (0.5, 0.38, 1), 0.06 eV further from the gap, is left out."]}, "run_times": {"this_property": ["Our DFT code, r²SCAN DFPT Γ-point phonons, permittivity and Born charges with their ground state (11 atoms, 80 k-points, 2,080-point k-mesh for the field's response in a reduced basis, 7,056-point k-mesh for the sum of the electric susceptibility): 14 min on 16 vCPUs (AMD EPYC).", "Our DFT code, r²SCAN single point with band energies, 4 runs (11 atoms, 48 k-points): from 14 s (bands at 11 k-points) to 26 s (bands at 56 k-points) on 4 vCPUs (AMD EPYC), summing to 70 s.", "Together these used 3.8 vCPU-hours."]}}